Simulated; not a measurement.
{"formula": "Fe3NiP4", "space_group": "Pm", "property": "plasma frequency and Fermi velocity", "method": {"name": "r²SCAN", "program": "The DFT code and BoltzTraP2 26.3.1", "known_error": "In our tests on 28 metals, its plasma frequencies missed the measured ones by 13% in the median and were mostly too high, most of all in the magnets Fe and FeSn, at 1.7 and 2.6 times the measured."}, "notes": ["BoltzTraP2 interpolated the bands from 584 irreducible k-points. The sums over the Fermi surface are at 300 K, without spin–orbit coupling. The plasma frequency is Drude's, unscreened. All electrons are taken to have one mean free path λ, which isn't calculated. Correlations that make electrons heavier are left out.", "These are the figures of the magnetic order that is given, and can change much with that order.", "The remaining notes are on the crystal's structure and ground state.", "r²SCAN puts the magnetic metals Cr, Fe and Co too low in energy beside many of their compounds, so one that has been made can seem unstable, most of all where that element is among its competing phases.", "r²SCAN can give a metal moments that are too large, or that the real one lacks, and can choose the wrong order."], "values": {"plasma_frequency_eV": 2.39, "rms_fermi_velocity_1e5_m_per_s": 3.19, "resistivity_times_mean_free_path_1e-16_ohm_m2": 31.1, "lowest_plasma_frequency_eV": 2.2, "highest_plasma_frequency_eV": 2.58, "resistivity_times_mean_free_path_along_best_axis_1e-16_ohm_m2": 28.4, "resistivity_times_mean_free_path_along_worst_axis_1e-16_ohm_m2": 34.9, "spin_polarisation_of_current_percent": 34}, "structure": {"cell": {"a": 5.147, "b": 3.134, "c": 5.726, "beta": 89.98}, "sites": [["Fe", "1a", 0, 0, 0], ["Fe", "1a", 0.5012, 0, 0.8984], ["Fe", "1b", -0.0032, 0.5, 0.4015], ["Ni", "1b", 0.4972, 0.5, 0.4962], ["P", "1a", 0.1873, 0, 0.6309], ["P", "1a", 0.6941, 0, 0.2674], ["P", "1b", 0.2996, 0.5, 0.1232], ["P", "1b", 0.8082, 0.5, 0.7707]], "relaxed_in": "r²SCAN", "starting_structure": "a calculated one from the Materials Project"}, "ground_state": {"method": "r²SCAN", "program": "dft", "energy_above_hull_meV_per_atom": 32, "magnetic_order": "ferrimagnetic"}, "notes_on_the_results": {"notes": ["The plasma frequency is 2.58 eV at 2° from the normal to the ab plane, 2.38 at 2° from a and 2.20 along b, with a root mean square of 2.39.", "The resistivity times λ is 28.4 × 10⁻¹⁶ Ω m² at 3° from the normal to the ab plane, 30.6 along b and 34.9 at 3° from a, with a harmonic mean of 31.1.", "The mean plasma frequency is 1.96 eV for the majority spin and 1.37 eV for the minority spin, which add in squares. In these sums the two spins have 0.16 and 0.09 states per eV and atom, with root-mean-square velocities of 3.26 and 3.06 × 10⁵ m/s. With one relaxation time, the current's spin polarisation is 34%, in favour of the majority spin."]}, "run_times": {"this_property": ["r²SCAN single point with band energies, 3 runs (8 atoms, 924 k-points, spin-polarised): from 33 s (bands at 222 k-points) to 38 s (bands at 320 k-points) on 16 vCPUs (AMD EPYC), summing to 1.8 min.", "BoltzTraP2, band interpolation and Boltzmann transport, 2 runs (8 atoms, 6 bands): 6 s (222 irreducible k-points) and 6 s (584 irreducible k-points) on 4 vCPUs (AMD EPYC).", "Together these used 30 vCPU-minutes."]}}